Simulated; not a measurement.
{"formula": "Na10Mn2O9", "space_group": "P-1", "property": "relaxed structure and formation energy", "method": {"name": "r²SCAN+U (U = 1.7 eV on Mn)", "program": "dft", "known_error": "On oxides and halides with a U in our tests, it missed measured formation enthalpies by 0.03 eV per atom and volumes by 1% on average. Its competing phases and elements may have used any of our builds. Put on one zero, their energies agreed within 0.13 meV per atom in nine of ten, but about one magnetic run in fifty ended in another state."}, "notes": ["A learned potential took the relaxation's first steps, and DFT finished it. No distortion of lower symmetry was looked for, except any that an order of spins or orbitals brings, so the crystal may be unstable against one.", "The hull is built from a list of measured and predicted phases of these elements, in the same method. Most of those were relaxed by a learned potential and then loosely by DFT, which in a few left the potential's cell as it was.", "The energies of the metals with a U, and of O₂, F₂ and Cl₂, each have a shift that is fitted to measured formation enthalpies.", "A label such as Na1 counts that element's sites, in the structure's order.", "The formation energy is relative to bcc Na, Mn's fitted energy and O₂'s fitted energy.", "In our tests on oxides, the gap in r²SCAN with a U missed measured ones by 0.5 eV on average, and was about as often too wide as too narrow.", "r²SCAN+U can choose the wrong magnetic order, or give one to a crystal that really has none."], "caution": "Some of these results are doubtful; see the notes after them.", "values": {"formation_energy_eV_per_atom": -1.633, "energy_above_hull_meV_per_atom": 76, "band_gap_eV": 0.91, "gap_is_direct": false, "least_direct_gap_eV": 0.97, "density_g_per_cm3": 2.69, "volume_Å3_per_atom": 14.2, "magnetic_order": "ferromagnetic", "kind_of_order_is_decided_in_this_method": false, "net_moment_μB_per_formula_unit": 6.0, "dimensions_of_bonding": 3, "is_polar": false, "nearest_neighbours_Å": {"Mn–O": 1.77, "Na–O": 2.17}, "neighbours": {"Na1, Na2 and Na4": "4 O at 2.17 to 2.48 Å [NaO₄, with angles of 69 to 133°]", "Na3": "4 O at 2.26 to 2.67 Å [NaO₄, with angles of 66 to 131°]", "Na5": "5 O at 2.31 to 2.56 Å [1 more O at 3.17 Å]", "Mn": "4 O (1 at 1.77, 1 at 1.79 and 2 at 1.80 Å) [MnO₄, with angles of 98 to 128°]", "O1": "6 Na (2 at 2.17, 2 at 2.22 and 2 at 2.26 Å)", "O2 and O3": "1 Mn at 1.77 to 1.79 Å and 4 Na at 2.23 to 2.53 Å", "O4 and O5": "1 Mn at 1.80 Å and 5 Na at 2.22 to 2.67 Å"}, "shortest_distances_of_other_pairs_Å": {"Na–Na": 2.82, "Na–Mn": 2.83}, "lowest_mixture_of_other_formulas": [{"formula": "Na2MnO3", "space_group": "C2/m", "share_of_atoms": 0.571, "formation_energy_eV_per_atom": -1.938, "structure_is_from": "the Materials Project"}, {"formula": "Na2O", "space_group": "Fm-3m", "share_of_atoms": 0.429, "formation_energy_eV_per_atom": -1.406, "structure_is_from": "the Materials Project"}], "energy_above_that_mixture_meV_per_atom": 76}, "structure": {"cell": {"a": 6.078, "b": 6.137, "c": 9.039, "alpha": 91.46, "beta": 92.41, "gamma": 117.55}, "sites": [["Na", "2i", 0.0022, 0.313, 0.4071], ["Na", "2i", 0.1248, 0.376, 0.085], ["Na", "2i", 0.1497, 0.9219, 0.2143], ["Na", "2i", 0.3568, 0.0855, 0.8992], ["Na", "2i", 0.4444, 0.2429, 0.5476], ["Mn", "2i", 0.3756, 0.6284, 0.7534], ["O", "1a", 0, 0, 0], ["O", "2i", 0.1385, 0.3749, 0.6448], ["O", "2i", 0.309, 0.6857, 0.9349], ["O", "2i", 0.3561, 0.3977, 0.3033], ["O", "2i", 0.4117, 0.9085, 0.6752]], "relaxed_in": "r²SCAN+U (U = 1.7 eV on Mn)", "before_relaxation": {"source": "a calculated one from the Alexandria database", "space_group": "P-1", "cell": {"a": 6.154, "b": 6.291, "c": 9.194, "alpha": 91.97, "beta": 91.89, "gamma": 117.63}, "sites": [["Na", "2i", 0.005, 0.315, 0.4067], ["Na", "2i", 0.1322, 0.3763, 0.0805], ["Na", "2i", 0.1495, 0.9284, 0.2155], ["Na", "2i", 0.3565, 0.0807, 0.8991], ["Na", "2i", 0.4427, 0.2376, 0.5519], ["Mn", "2i", 0.372, 0.6235, 0.7507], ["O", "1a", 0, 0, 0], ["O", "2i", 0.1346, 0.3648, 0.6435], ["O", "2i", 0.3117, 0.6857, 0.9324], ["O", "2i", 0.3591, 0.4072, 0.299], ["O", "2i", 0.4103, 0.9059, 0.6747]]}}, "notes_on_the_results": {"notes": ["Through its 4 to 5 O, each Na shares edges with 2 to 4 Na and 0 to 2 Mn, and corners with 9 to 12 Na (Na–O–Na 82 to 180°) and 1 to 3 Mn. Through its 4 O, Mn shares edges with 5 Na, and corners with 8 Na.", "No other structure of this formula was found to lie lower.", "The magnetic order is undecided, since the lowest states are too close to rank with confidence.", "The gap depends on the order: in r²SCAN+U and on the same k-points, another state, with opposed spins and no net moment, has a gap that is 0.13 eV wider.", "Occupations of the d shells' natural orbitals, out of 1 for each spin, with U = 1.7 eV on Mn: Mn, majority 0.99 × 3, 0.48 × 2 and minority 0.31, 0.30, 0.23, 0.18, 0.16.", "The electrons with a U may settle in several states, and this is the lowest that a search found in this cell.", "The band gap is indirect, from Γ to the zone-boundary point k = (0, 0.5, −0.5). Both edges of the gap belong to the majority spin. The least direct gap within one spin lies at a point near k = (0.08, 0.34, −0.39). Here k is in the reciprocal axes of the conventional cell."]}, "run_times": {"relaxation_and_ground_state": ["The learned potential PET-OMat, first guess at the structure, which DFT may not use (21 atoms): 11 s on 4 vCPUs (AMD EPYC).", "r²SCAN+U single point, 25 runs (spin-polarised): from 10 s (21 atoms, 48 k-points, light settings) to 53 s (21 atoms, 144 k-points) on 16 vCPUs (Intel Xeon), summing to 11 min.", "r²SCAN+U single point, 3 runs (21 atoms, light settings): from 17 s to 26 s (both of those: 18 k-points, spin-polarised) on 4 vCPUs (Intel Xeon), summing to 62 s.", "r²SCAN+U search for the lowest filling of the orbitals, 2 runs (21 atoms, 12 k-points, spin-polarised, light settings): 28 to 32 s each on 4 vCPUs (Intel Xeon).", "r²SCAN+U relaxation (21 atoms, 75 k-points, spin-polarised, 10 steps): 69 s on 16 vCPUs (Intel Xeon).", "r²SCAN+U single point with band energies, 3 runs (21 atoms, 144 k-points, spin-polarised): from 61 s (bands at 15 k-points) to 68 s (bands at 45 k-points) on 16 vCPUs (Intel Xeon), summing to 3.2 min.", "Together these used 4.2 vCPU-hours."]}}